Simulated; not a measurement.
{"formula": "CeCuNTe", "space_group": "P4/nmm", "property": "orbital make-up of the electronic states", "method": {"name": "r²SCAN, with Löwdin's projections of the states", "program": "our DFT code", "known_error": "In our tests on 61 crystals, our DFT code and VASP agreed within 0.05 eV on a centre and 1 point on a share nine times in ten, but another choice of orbitals often changes a share by 10 to 60% of itself, and typically moves a centre by 0.1 eV, or by 0.3 for an early metal's d and 0.7 for a metal's p."}, "notes": ["Our DFT code projects the states on free atoms' orbitals, made orthogonal by Löwdin's method, and our own script averages over energy, so counts and shares are approximate.", "A shell's centre is the mean energy of the middle 80% of its filled states, over all its element's atoms, and its marks are the means around their 10% and 90% points. Its count includes its share of the bonds, so a formally empty shell has one too.", "What a shell has below the lowest energy that is counted, as in the 2s bands of N, O and F, is left out, so its count can be short.", "Energies are from the valence-band top, and states are counted down to −12 eV, or −17 for Te 5s. A shell may have gaps between its marks, so its centre is a mean and needn't be a level. Weight in a distant band can pull a mark far out, and the centre too.", "The shares of the highest filled and the lowest empty state are means over any states that are degenerate with them. Those within 0.3 eV can differ, since a flatter band nearby can outweigh that state.", "The rest of the states lies in shells that aren't named, such as most elements' outer s, or in no orbital, as between the atoms. Most metals' empty p shells aren't projected on, so their neighbours' counts and shares take in part of that weight.", "The d shell of Ce is wide enough to take in part of the neighbours' states, so its weight in the filled states can be too high.", "These states are calculated without spin–orbit coupling, which would split Ce 4f and Te 5p, and could mix or swap the make-up of the band edges.", "The remaining notes are on the crystal's structure and ground state.", "The ground state's two gaps alone don't show whether spin–orbit coupling has inverted the bands.", "r²SCAN puts Cu's and Ag's filled d levels too high, so such a compound's gap is typically 0.6 to 1.1 eV too narrow, and can close.", "With spin–orbit coupling a gap in r²SCAN is usually too narrow, unless the bands are inverted, so it needn't be nearer the real one than the gap without."], "structure": {"origin_choice": 2, "cell": {"a": 4.052, "c": 9.425}, "sites": [["Ce", "2c", 0.25, 0.25, 0.3848], ["Cu", "2a", 0.75, 0.25, 0], ["N", "2b", 0.75, 0.25, 0.5], ["Te", "2c", 0.25, 0.25, 0.8211]], "relaxed_in": "r²SCAN", "starting_structure": "a calculated one, made by putting other elements into a structure from the Materials Project or the Crystallography Open Database and relaxing it with the learned potential PET-OMat"}, "values": {"filled_shells": {"Ce 5d": {"electrons_per_atom": 1.7, "centre_eV": -3.43, "lower_mark_eV": -6.0, "upper_mark_eV": -2.1}, "Ce 4f": {"electrons_per_atom": 1.0, "centre_eV": -1.93, "lower_mark_eV": -3.2, "upper_mark_eV": -0.7}, "Cu 3d": {"electrons_per_atom": 9.8, "centre_eV": -2.75, "lower_mark_eV": -4.0, "upper_mark_eV": -1.5}, "N 2p": {"electrons_per_atom": 3.7, "centre_eV": -2.84, "lower_mark_eV": -3.9, "upper_mark_eV": -1.7}, "Te 5s": {"electrons_per_atom": 1.7, "centre_eV": -11.93, "lower_mark_eV": -12.5, "upper_mark_eV": -8.6}, "Te 5p": {"electrons_per_atom": 4.6, "centre_eV": -3.48, "lower_mark_eV": -5.6, "upper_mark_eV": -0.9}}, "shares_within_0.3_eV_of_the_valence_band_top_percent": {"Te 5p": 45, "Ce 4f": 26, "Cu 3d": 21, "N 2p": 3, "Ce 5d": 3, "the rest": 2}, "shares_within_0.3_eV_of_the_conduction_band_bottom_percent": {"Ce 4f": 96, "Ce 5d": 1, "Te 5p": 1, "the rest": 1}, "shares_of_the_highest_filled_state_percent": {"Te 5p": 43, "Ce 4f": 32, "Cu 3d": 18, "N 2p": 4, "Ce 5d": 3, "the rest": 1}, "shares_of_the_lowest_empty_state_percent": {"Ce 4f": 92, "Ce 5d": 3, "the rest": 4}}, "ground_state": {"method": "r²SCAN", "program": "our DFT code", "energy_above_hull_meV_per_atom": 2, "magnetic_order": "none"}, "run_times": {"this_property": ["Our DFT code, r²SCAN single point with density of states (8 atoms, 147 k-points, 1,176-point k-mesh for the density of states): 13 s on 16 vCPUs (AMD EPYC)."]}}